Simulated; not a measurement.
{"formula": "Tl3USb3S8", "space_group": "R-3m", "property": "refractive index and optical absorption", "method": {"name": "r²SCAN+rVV10 by independent particles, moved to HSE06's gap, without excitons, local fields, phonons or spin–orbit coupling", "program": "dft", "known_error": "In our test on PbTe, whose gap spin–orbit coupling nearly closes, this method falsely made it a solar cell of 28% efficiency."}, "notes": ["Spin–orbit coupling, which is left out, splits a partly filled f shell, and may change the gap and this spectrum markedly.", "The onsets share the error of HSE06's gap. We have no test on such magnets, and in our tests on four magnetic dioxides of actinides HSE06 missed the measured gap by 0.3 eV on average.", "The remaining notes are on the crystal's structure and ground state.", "A partly filled 5f shell has several states in r²SCAN, and a calculation can end in one that is up to 0.1 eV per atom above the lowest, with another gap and another ranking of the magnetic orders.", "The ground state's moments on uranium are the spins alone, without the orbital moments that spin–orbit coupling brings. The real moments on uranium, and their order, may be quite different, or they may vanish.", "r²SCAN puts the filled 5f levels of uranium too high and the empty ones too low, so the real gap may be much wider than r²SCAN's.", "The ground state's band edges weren't searched for again with spin–orbit coupling, so its gap with that may be too wide. The ground state's two gaps alone don't show whether spin–orbit coupling has inverted the bands.", "With spin–orbit coupling a gap in r²SCAN+rVV10 is usually too narrow, unless the bands are inverted, so it needn't be nearer the real one than the gap without.", "r²SCAN+rVV10 can choose the wrong magnetic order, or give one to a crystal that really has none."], "caution": "Some of these results are doubtful; see the notes after them.", "structure": {"cell": {"a": 7.999, "c": 22.064}, "sites": [["Tl", "9d", 0.5, 0, 0.5], ["U", "3a", 0, 0, 0], ["Sb", "9e", 0.5, 0, 0], ["S", "6c", 0, 0, 0.2643], ["S", "18h", 0.1647, 0.8353, 0.067]], "relaxed_in": "r²SCAN+rVV10", "starting_structure": "a calculated one from the Alexandria database"}, "values": {"refractive_index_at_long_wavelengths": 3.4, "electronic_permittivity": 11.6, "refractive_index_at_589_nm": 4.14, "refractive_index_at_589_nm_by_polarisation": {"across c": 4.16, "along c": 4.1}, "birefringence_at_long_wavelengths": 0.085, "birefringence_at_589_nm": 0.107, "abbe_number": null, "onset_of_direct_absorption_at_1_per_μm_eV": 1.3, "onset_above_band_gap_eV": 0.48, "onset_of_direct_absorption_at_10_per_μm_eV": 2.01, "direct_absorption_at_589_nm_per_μm": 12, "efficiency_of_an_ideal_solar_cell_0.5_μm_thick_by_direct_absorption_percent": 18.5}, "ground_state": {"method": "r²SCAN+rVV10", "program": "dft", "energy_above_hull_meV_per_atom": 52, "magnetic_order": "antiferromagnetic"}, "notes_on_the_results": {"notes": ["Spin–orbit coupling takes much of r²SCAN+rVV10's gap, so this spectrum, which lacks it, may be far from the real one.", "Every transition is moved up by 0.33 eV, which makes the least direct gap 0.81 eV, as in HSE06. That is also its band gap.", "The transition across r²SCAN+rVV10's least direct gap is forbidden or nearly so: its Kane energy 2|p|²/m is under 0.01 eV. The first transition at that point whose mean Kane energy is 1 eV or more lies 0.47 eV higher.", "Direct absorption that is under 1 per μm, but can still matter in a thick piece, begins at the least direct gap of 0.81 eV.", "Some polarisation reaches 1 per μm at 1.26 eV, and at 1.34 eV all of them do, a spread of 0.08 eV. By axis, it is first reached at 1.27 eV across c and 1.33 eV along c.", "Up to 8 eV, the mean ε₂, smoothed by 0.1 eV, has a peak of 21 at 3.7 eV.", "Light of 589 nm lies above the direct gap, so the index there is the real part of a complex one, which we haven't tested and which can change fast with the wavelength. The mean index rises by 0.2526 from 656 to 486 nm, for an Abbe number of 12.5, which doesn't count, since the crystal absorbs at or near those wavelengths.", "Sunlight (AM1.5G) offers 53.6 mA/cm² above the band gap of 0.81 eV, of which a film 500 nm thick on a mirror, with no reflection at its front, absorbs 38.6. With only the radiative loss of a perfect absorber with that gap, a film's efficiency would be 18.5%.", "In a magnet one shift for all transitions is crude, and those within an ion's own shell, which colour many such crystals, are missing. Its magnetic order, with its orbitals, has less symmetry than the given structure, and so adds to any difference between polarisations. Domains, or warmth, would average that part out. With Tl and uranium, spin–orbit coupling could lower the edge by anything from almost nothing to about 1.2 eV, and no value from this spectrum is corrected for that. If p, d or f levels of Tl, uranium and Sb form a band edge, spin–orbit coupling mixes them, which can brighten a weak or forbidden transition, though not one that parity forbids, and can shrink the spread between polarisations. r²SCAN+rVV10 misplaces the f levels of uranium, so the transitions from or to them are unreliable.", "The order of its spins splits polarisations that the given structure makes alike, so the spread of the onsets is unsure, and the birefringence may owe something to that order.", "The remaining notes are on the crystal's structure and ground state.", "In its magnetic order, a distortion strains the crystal by up to 0.4%, which is averaged out in the structure that is given."]}, "run_times": {"this_property": ["HSE06 single point with band energies, 2 runs (30 atoms, 15 k-points, bands at 6 k-points, spin-polarised): 27 to 54 min each on 32 vCPUs (Intel Xeon).", "PBEsol+U single point, 2 runs (30 atoms, 4 k-points, spin-polarised): 12 s to 3.4 min each on 4 vCPUs (AMD EPYC).", "PBEsol+U search for the lowest filling of the orbitals (30 atoms, 4 k-points, spin-polarised, light settings): 3.3 min on 4 vCPUs (AMD EPYC).", "r²SCAN+rVV10 single point with independent-particle optics, 2 runs (30 atoms, 64 k-points, spin-polarised): 13 min (1 k-point for the optics, 62 empty bands) and 40 min (169 empty bands, k·p interpolation between the k-points) on 16 vCPUs.", "Together these used 58 vCPU-hours."]}}